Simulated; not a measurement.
{"formula": "BaCa2Ga", "space_group": "P4/mmm", "property": "plasma frequency and Fermi velocity", "method": {"name": "r²SCAN", "program": "The DFT code and BoltzTraP2 26.3.1", "known_error": "In our tests on 28 metals, its plasma frequencies missed the measured ones by 13% in the median and were mostly too high, most of all in the magnets Fe and FeSn, at 1.7 and 2.6 times the measured."}, "notes": ["BoltzTraP2 interpolated the bands from 200 irreducible k-points. The sums over the Fermi surface are at 300 K, without spin–orbit coupling. The plasma frequency is Drude's, unscreened. All electrons are taken to have one mean free path λ, which isn't calculated. Correlations that make electrons heavier are left out.", "These are the figures of the magnetic order that is given, and can change much with that order."], "caution": "The crystal's structure or ground state is in some doubt; see the notes after the results.", "structure": {"cell": {"a": 3.792, "c": 10.407}, "sites": [["Ba", "1a", 0, 0, 0], ["Ca", "2h", 0.5, 0.5, 0.3334], ["Ga", "1b", 0, 0, 0.5]], "relaxed_in": "r²SCAN", "starting_structure": "a calculated one from the Alexandria database"}, "values": {"plasma_frequency_eV": 3.34, "rms_fermi_velocity_1e5_m_per_s": 4.87, "resistivity_times_mean_free_path_1e-16_ohm_m2": 24.3, "lowest_plasma_frequency_eV": 0.77, "highest_plasma_frequency_eV": 4.06, "resistivity_times_mean_free_path_along_best_axis_1e-16_ohm_m2": 16.7, "resistivity_times_mean_free_path_along_worst_axis_1e-16_ohm_m2": 251}, "ground_state": {"method": "r²SCAN", "program": "dft", "energy_above_hull_meV_per_atom": 85, "magnetic_order": "antiferromagnetic"}, "notes_on_the_results": {"notes": ["The plasma frequency is 4.06 eV in the ab plane and 0.77 along c, with a root mean square of 3.34. On their own k-mesh, these sums have 0.67 states per eV and atom at the Fermi level.", "The resistivity times λ is 16.7 × 10⁻¹⁶ Ω m² in the ab plane and 251 along c, with a harmonic mean of 24.3.", "The remaining notes are on the crystal's structure and ground state.", "DFT often gives a metal weak moments that the real one lacks, so this one's may not be real."]}, "run_times": {"this_property": ["r²SCAN single point with band energies, 5 runs (8 atoms, 784 k-points, spin-polarised): from 31 s (bands at 44 k-points) to 66 s (bands at 320 k-points) on 16 vCPUs (Intel Xeon), summing to 4.0 min.", "BoltzTraP2, band interpolation and Boltzmann transport, 3 runs (8 atoms, 12 bands): from 6 s (200 irreducible k-points) to 8 s (84 irreducible k-points) on 4 vCPUs (AMD EPYC), summing to 21 s.", "Together these used 65 vCPU-minutes."]}}